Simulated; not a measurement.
{"material": "amorphous SiO₂/largely crystalline HfO₂ with an oxide layer of 75% V and 25% Lu", "family": "dipole layers between amorphous silica and largely crystalline hafnia", "design": {"dopant": "Lu", "codopant": "V", "share": 75}, "added_cations_1e14_per_cm2": {"Lu": 1.81, "V": 5.44}, "method": "Learned potentials made this structure. NEP89 quenched the two films, and PET-MAD relaxed them, and then, with every mass set to 25 u, melted the middle of the stack at 5000 K, held it at 3200 K for 4.5 ps, cooled it to 1400 K in 9 ps and then to 100 K, and relaxed it. r²SCAN at 500 eV (PAW, Γ point, dipole correction) then relaxed it for up to 12 steps, towards 0.12 eV/Å. Atoms tagged 0 stayed where the potentials put them, and those tagged 2 moved as one body. The undoped stacks' and crystalline oxides' values were calculated beforehand in the DFT code, with the same PAW files. A threshold shift is the vacuum step of a blank, which is the same stack with a layer of HfO₂, less this stack's.", "check_against_measurements": "This method missed its check: for six elements, differences between mean shifts were 0.32 V off, where 0.25 was allowed and predicting no change gives 0.44. That supports a large change's direction, and not its size. The other quantities are unchecked. No measured shift was compared for Lu. No measured shift was compared for V.", "limits": "There is no silicon channel, gate metal or fixed charge, and the layer was put at the interface by hand. The potentials have no explicit long-range electrostatics. PET-MAD's energies favour large dipoles more than r²SCAN's do, so it probably exaggerates differences between layers. The slab's free faces can set its gap. The melt's height is fixed by an assumed volume for each oxide, which the added thickness mostly repeats.", "note": "This is one small glass. Its step scatters from glass to glass by 0.6 to 1.2 V, depending on the layer, so only the mean of many is a prediction. A state's shares are as the DFT code divides it among the atoms, and another division would give other shares.", "zero_of_the_shifts": "The blank only adds HfO₂ to HfO₂, which should shift nothing, yet its vacuum step lies 0.26 ± 0.05 V from that of the stack with no layer, for an unknown cause. So the zero of these shifts is unsure by about that much, and those from the blank were mostly more negative than the measured ones. This layer's mean shift is negative from the blank and positive from the stack with no layer, so the calculation doesn't show which way it moves a threshold.", "threshold_shift_of_all_cells_V": {"mean": -0.112, "standard_error": 0.066, "cells": 127, "mean_from_the_stack_with_no_layer": 0.15}, "r2SCAN": {"vacuum_step_hafnia_less_silica_eV": -1.522, "slab_gap_eV": 1.936, "highest_filled_state_shares": {"O": 0.95, "Si": 0.04, "Hf": 0.0, "Lu": 0.0, "V": 0.01}, "lowest_empty_state_shares": {"O": 0.26, "Si": 0.0, "Hf": 0.03, "Lu": 0.01, "V": 0.7}, "threshold_shift_V": -0.168, "largest_force_left_eV_per_angstrom": 0.062, "dopants": {"Lu": {"effective_coordination_number": 5.24, "oxygen_bond_angstrom": 2.181, "share_of_its_oxygens_on_Si": 0.2, "share_of_its_oxygens_on_Hf": 0.2}, "V": {"effective_coordination_number": 3.93, "oxygen_bond_angstrom": 1.732, "share_of_its_oxygens_on_Si": 0.25, "share_of_its_oxygens_on_Hf": 0.42}}, "Si_O_Si_bridges": 43, "oxygens_on_one_Si": 10, "O_O_bonds": 0}, "structure_from_the_learned_potentials": {"cell_angstrom": [10.5, 10.5, 30.0], "elements": "O O O O O O O O O Si O O Si Si O Si Si Si O O O O O O O Si O O O O O Si O O O O O O O O O O Si Si Si O Si O O O Si O O O Si Si O O Si Si Si O Si O Si Si O O Si O Si Si O Hf O O O O O O O Hf Hf O O O Hf Hf O Hf O O O Hf Hf O Hf O O O Hf O O O O O O Hf O O O O Hf O O Hf O Hf Hf O O O O Hf O Hf O O O O O Hf O Hf Hf O Hf Hf O Hf O Hf O O O Lu V V O O O O O O O O V O O O O V V V O O O O O Lu", "tags": "10010001001010111010110111011000110111100011001000000010111011111011000022212112122111212112221111111212121121222111112212211211122222122122212211111111111111111111111111", "positions_angstrom": [[2.568, 1.988, 10.737], [7.977, 2.748, 7.068], [0.426, 9.484, 7.651], [0.12, 1.191, 11.615], [2.584, 2.646, 5.941], [4.185, 0.449, 6.402], [9.515, 9.741, 5.464], [1.676, 5.649, 10.119], [2.039, 4.202, 7.967], [7.746, 1.691, 8.264], [4.574, 7.681, 13.211], [6.371, 1.012, 7.807], [2.627, 0.829, 9.609], [0.568, 9.525, 6.024], [8.153, 5.506, 13.043], [5.217, 4.867, 9.852], [1.756, 5.246, 11.692], [9.56, 9.828, 8.438], [6.686, 10.108, 10.379], [1.297, 8.131, 5.527], [8.423, 6.122, 10.409], [4.139, 0.336, 9.941], [8.597, 4.931, 5.827], [0.816, 9.19, 12.195], [7.553, 1.99, 9.891], [0.073, 2.628, 12.38], [0.085, 3.268, 6.439], [0.619, 8.069, 14.462], [5.417, 5.898, 11.174], [8.351, 9.051, 7.683], [9.152, 0.88, 8.268], [5.559, 10.349, 7.06], [5.228, 5.12, 13.931], [1.021, 6.43, 12.483], [2.138, 6.81, 7.702], [1.626, 10.171, 10.026], [9.682, 9.607, 10.053], [6.499, 3.714, 12.188], [3.244, 5.225, 12.275], [9.245, 4.48, 8.411], [2.243, 1.184, 8.093], [7.773, 6.522, 7.778], [0.347, 7.823, 12.905], [5.33, 7.429, 11.845], [9.147, 3.828, 6.902], [1.614, 5.299, 5.644], [7.9, 3.91, 12.943], [8.038, 7.598, 5.441], [1.598, 0.23, 5.691], [6.657, 4.666, 9.038], [1.607, 3.85, 6.449], [4.051, 5.562, 8.961], [10.165, 6.702, 6.807], [6.602, 9.758, 5.92], [7.019, 1.036, 11.113], [1.216, 6.734, 6.367], [1.108, 3.787, 11.96], [6.914, 7.687, 12.014], [5.228, 9.625, 9.855], [2.69, 1.112, 6.524], [8.189, 6.711, 11.935], [2.223, 8.584, 17.897], [7.511, 1.346, 14.106], [4.716, 8.356, 10.668], [0.374, 10.188, 11.03], [8.066, 5.465, 8.958], [4.615, 3.607, 10.616], [7.851, 0.93, 12.516], [8.619, 6.443, 6.405], [5.19, 9.317, 8.292], [2.451, 5.576, 8.715], [8.099, 9.102, 6.071], [5.488, 3.966, 22.742], [4.019, 7.467, 24.129], [2.723, 2.22, 24.504], [9.945, 7.698, 19.529], [5.165, 9.216, 24.554], [9.284, 2.196, 20.555], [6.778, 2.229, 20.947], [8.018, 3.968, 22.552], [9.143, 3.301, 12.099], [6.605, 5.716, 23.032], [1.354, 2.22, 23.029], [1.61, 2.243, 20.881], [4.088, 9.748, 19.508], [9.156, 5.649, 20.819], [1.356, 9.218, 23.027], [2.74, 5.023, 17.238], [10.417, 2.216, 24.556], [2.866, 0.485, 20.434], [7.471, 6.79, 18.481], [2.724, 9.221, 24.502], [2.722, 5.722, 24.503], [4.019, 0.466, 24.132], [2.9, 3.869, 20.43], [1.606, 0.673, 18.87], [0.239, 2.248, 19.129], [5.124, 2.743, 17.2], [1.848, 3.639, 16.034], [5.563, 1.384, 11.726], [8.04, 7.328, 20.447], [2.769, 7.468, 22.544], [1.502, 9.448, 20.841], [5.164, 5.716, 24.554], [4.888, 7.664, 18.26], [7.973, 5.719, 24.508], [10.351, 1.876, 17.026], [0.195, 5.647, 19.496], [0.238, 3.969, 22.742], [9.458, 6.935, 16.411], [0.24, 7.469, 22.741], [10.417, 9.218, 24.554], [9.27, 7.468, 24.134], [1.688, 3.757, 18.786], [9.627, 4.028, 18.942], [8.045, 3.916, 20.38], [4.116, 2.113, 19.72], [5.702, 5.598, 18.598], [4.018, 3.966, 24.132], [8.019, 0.468, 22.55], [7.273, 9.223, 20.763], [7.975, 2.22, 24.509], [8.02, 7.467, 22.55], [0.91, 7.643, 16.315], [3.42, 0.418, 12.93], [6.606, 2.218, 23.034], [10.45, 9.417, 17.013], [4.562, 0.348, 17.365], [6.619, 5.842, 20.775], [2.768, 0.468, 22.546], [5.491, 0.468, 22.742], [9.271, 0.467, 24.133], [0.24, 0.468, 22.738], [1.354, 5.72, 23.028], [8.895, 0.204, 16.986], [5.165, 2.217, 24.559], [6.607, 9.218, 23.032], [7.891, 0.658, 20.385], [5.493, 7.467, 22.741], [9.269, 3.967, 24.136], [7.974, 9.22, 24.507], [0.605, 9.335, 19.046], [2.766, 3.968, 22.548], [10.416, 5.718, 24.557], [9.515, 0.188, 19.101], [4.609, 6.866, 15.132], [4.8, 4.346, 12.546], [1.003, 2.229, 15.627], [7.807, 2.97, 14.272], [1.142, 6.184, 17.821], [3.848, 5.127, 19.234], [0.33, 2.369, 14.011], [7.683, 9.117, 17.024], [8.577, 0.643, 15.124], [3.942, 2.882, 13.164], [1.574, 5.426, 20.872], [5.298, 1.629, 18.299], [6.759, 3.999, 18.867], [4.147, 8.883, 16.038], [6.752, 6.897, 15.804], [2.55, 6.468, 15.809], [3.982, 8.988, 17.882], [7.892, 7.431, 16.848], [3.888, 1.652, 11.925], [6.043, 0.92, 14.576], [2.151, 1.057, 15.6], [7.051, 1.035, 18.46], [4.697, 5.363, 16.861], [9.321, 7.707, 12.446], [4.178, 0.289, 15.048]]}, "structure_after_r2SCAN": {"cell_angstrom": [10.5, 10.5, 30.0], "elements": "O O O O O O O O O Si O O Si Si O Si Si Si O O O O O O O Si O O O O O Si O O O O O O O O O O Si Si Si O Si O O O Si O O O Si Si O O Si Si Si O Si O Si Si O O Si O Si Si O Hf O O O O O O O Hf Hf O O O Hf Hf O Hf O O O Hf Hf O Hf O O O Hf O O O O O O Hf O O O O Hf O O Hf O Hf Hf O O O O Hf O Hf O O O O O Hf O Hf Hf O Hf Hf O Hf O Hf O O O Lu V V O O O O O O O O V O O O O V V V O O O O O Lu", "tags": "10010001001010111010110111011000110111100011001000000010111011111011000022212112122111212112221111111212121121222111112212211211122222122122212211111111111111111111111111", "positions_angstrom": [[2.542, 1.955, 10.713], [7.977, 2.748, 7.068], [0.426, 9.484, 7.651], [0.108, 1.148, 11.539], [2.584, 2.646, 5.941], [4.185, 0.449, 6.402], [9.515, 9.741, 5.464], [1.664, 5.652, 10.107], [2.039, 4.202, 7.967], [7.746, 1.691, 8.264], [4.543, 7.648, 13.164], [6.371, 1.012, 7.807], [2.61, 0.796, 9.594], [0.568, 9.525, 6.024], [8.139, 5.452, 13.015], [5.209, 4.84, 9.832], [1.724, 5.2, 11.661], [9.56, 9.828, 8.438], [6.681, 10.075, 10.356], [1.297, 8.131, 5.527], [8.434, 6.118, 10.406], [4.138, 0.335, 9.95], [8.597, 4.931, 5.827], [0.823, 9.128, 12.131], [7.551, 1.98, 9.88], [0.036, 2.583, 12.294], [0.085, 3.268, 6.439], [0.683, 8.057, 14.394], [5.382, 5.855, 11.166], [8.351, 9.051, 7.683], [9.152, 0.88, 8.268], [5.559, 10.349, 7.06], [5.234, 5.034, 13.884], [0.954, 6.359, 12.456], [2.138, 6.81, 7.702], [1.636, 10.112, 9.988], [9.669, 9.568, 10.04], [6.475, 3.693, 12.111], [3.202, 5.165, 12.27], [9.245, 4.48, 8.411], [2.243, 1.184, 8.093], [7.773, 6.522, 7.778], [0.339, 7.782, 12.86], [5.316, 7.391, 11.808], [9.147, 3.828, 6.902], [1.614, 5.299, 5.644], [7.866, 3.86, 12.888], [8.038, 7.598, 5.441], [1.598, 0.23, 5.691], [6.657, 4.666, 9.038], [1.607, 3.85, 6.449], [4.051, 5.562, 8.961], [10.165, 6.702, 6.807], [6.602, 9.758, 5.92], [7.031, 0.998, 11.076], [1.216, 6.734, 6.367], [1.066, 3.744, 11.882], [6.896, 7.646, 11.996], [5.22, 9.606, 9.851], [2.69, 1.112, 6.524], [8.181, 6.681, 11.936], [2.213, 8.479, 17.797], [7.513, 1.264, 14.023], [4.706, 8.324, 10.637], [0.378, 10.141, 10.986], [8.066, 5.465, 8.958], [4.586, 3.57, 10.562], [7.888, 0.85, 12.452], [8.619, 6.443, 6.405], [5.19, 9.317, 8.292], [2.451, 5.576, 8.715], [8.099, 9.102, 6.071], [5.44, 3.875, 22.564], [3.97, 7.375, 23.951], [2.674, 2.128, 24.326], [9.895, 7.615, 19.378], [5.116, 9.125, 24.377], [9.24, 2.099, 20.383], [6.733, 2.132, 20.764], [7.969, 3.876, 22.374], [9.101, 3.251, 12.031], [6.556, 5.625, 22.855], [1.306, 2.128, 22.851], [1.566, 2.146, 20.715], [4.102, 9.692, 19.368], [9.102, 5.561, 20.659], [1.307, 9.127, 22.849], [2.734, 4.895, 17.102], [10.368, 2.125, 24.378], [2.831, 0.394, 20.27], [7.461, 6.684, 18.305], [2.675, 9.13, 24.324], [2.673, 5.631, 24.325], [3.97, 0.375, 23.954], [2.857, 3.779, 20.264], [1.581, 0.566, 18.712], [0.222, 2.152, 18.977], [5.091, 2.632, 17.07], [1.883, 3.493, 15.889], [5.597, 1.381, 11.707], [7.998, 7.242, 20.275], [2.72, 7.377, 22.367], [1.477, 9.353, 20.683], [5.115, 5.624, 24.377], [4.872, 7.569, 18.116], [7.924, 5.628, 24.33], [10.359, 1.768, 16.879], [0.14, 5.57, 19.34], [0.19, 3.878, 22.565], [9.479, 6.808, 16.267], [0.191, 7.377, 22.564], [10.368, 9.127, 24.377], [9.221, 7.376, 23.957], [1.686, 3.629, 18.614], [9.613, 3.934, 18.792], [8.019, 3.819, 20.203], [4.071, 2.016, 19.564], [5.688, 5.493, 18.454], [3.969, 3.874, 23.955], [7.97, 0.377, 22.372], [7.231, 9.127, 20.595], [7.926, 2.128, 24.332], [7.971, 7.376, 22.372], [0.924, 7.535, 16.215], [3.427, 0.315, 12.789], [6.557, 2.127, 22.857], [10.438, 9.31, 16.888], [4.498, 0.248, 17.197], [6.57, 5.756, 20.598], [2.72, 0.377, 22.368], [5.442, 0.377, 22.564], [9.222, 0.375, 23.955], [0.191, 0.377, 22.56], [1.305, 5.628, 22.851], [8.888, 0.085, 16.852], [5.116, 2.126, 24.381], [6.558, 9.126, 22.854], [7.845, 0.561, 20.21], [5.444, 7.376, 22.563], [9.22, 3.876, 23.958], [7.925, 9.129, 24.329], [0.569, 9.243, 18.904], [2.717, 3.877, 22.37], [10.367, 5.627, 24.379], [9.487, 0.093, 18.954], [4.594, 6.769, 15.058], [4.766, 4.287, 12.5], [1.003, 2.105, 15.494], [7.756, 2.893, 14.197], [1.144, 6.063, 17.697], [3.838, 5.022, 19.096], [0.278, 2.309, 13.92], [7.687, 8.993, 16.828], [8.602, 0.563, 15.009], [3.942, 2.806, 13.1], [1.523, 5.325, 20.698], [5.249, 1.509, 18.16], [6.753, 3.901, 18.682], [4.105, 8.77, 15.918], [6.764, 6.761, 15.64], [2.542, 6.34, 15.691], [3.964, 8.897, 17.757], [7.904, 7.308, 16.676], [3.902, 1.587, 11.839], [6.058, 0.792, 14.485], [2.124, 0.908, 15.41], [7.0, 0.9, 18.297], [4.689, 5.234, 16.725], [9.287, 7.69, 12.492], [4.169, 0.146, 14.882]]}, "run_times": ["melt and quench of 2 cells with the learned potential PET-MAD, 64 runs (170 atoms): 2,165 to 5,495 s each on 4 vCPUs (AMD EPYC, Intel Xeon).", "r²SCAN relaxation, 128 runs (170 atoms): 115 to 897 s each on 16 vCPUs (AMD EPYC, Intel Xeon).", "HSE06 single point, 4 runs (170 atoms): 672 to 1,406 s each on 16 vCPUs (AMD EPYC, Intel Xeon)."]}